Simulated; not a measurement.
{"formula": "V3Ge", "space_group": "Pm-3n", "property": "surface energy and work function", "of": {"face": "(1 1 1)", "terminations": ["Ge, with 3 V at 0.68 Å beneath it as cut", "3 V, with Ge at 0.68 Å beneath it as cut"]}, "method": {"name": "r²SCAN on a slab", "program": "dft", "known_error": "In our r²SCAN tests on four faces of Fe and Ni, work functions were 0.25 to 1.0 eV too low, and Fe's mean surface energy matched measurement; other magnets' are untested."}, "notes": ["The slab was started in the crystal's magnetic order, and no other was tried at the face.", "The surface stress is rough: in our test on one face of a metal, it went from 0.8 to 1.9 N/m with the mesh and the thickness.", "The cut breaks 38.6 V–V (2.37 to 2.90 Å) and 30.9 V–Ge (2.65 Å) bonds per nm², for the two new faces together.", "The slab's two sides differ, so its energy and stress are their means, and any pair of numbers is in the order of the terminations.", "The slab is bare and stoichiometric. A learned potential (PET-OMat) chose its cut and starting positions, from which r²SCAN relaxed it, with its middle held. A reconstruction may have been missed, and no other thickness was tried."], "caution": "Some of these results are doubtful; see the notes after them.", "structure": {"cell": {"a": 4.735}, "sites": [["V", "6c", 0.25, 0, 0.5], ["Ge", "2a", 0, 0, 0]], "relaxed_in": "r²SCAN", "starting_structure": "a measured one from the Crystallography Open Database", "slab": {"atoms": 32, "thickness_A": 10.9, "surface_cell": {"a": 6.7, "b": 6.7, "gamma": 60.0}}}, "values": {"mean_surface_energy_J_per_m2": 2.5, "work_function_eV": [4.11, 3.86], "mean_tensile_surface_stress_averaged_over_directions_N_per_m": 1.9, "outer_atoms_move_out_from_slab_middle_A": [{"Ge": -0.15}, {"V": -0.14}]}, "ground_state": {"method": "r²SCAN", "program": "dft", "energy_above_hull_meV_per_atom": 0, "magnetic_order": "ferromagnetic", "kind_of_order_is_decided_in_this_method": false}, "notes_on_the_results": {"notes": ["Another cut of this face, which the learned potential puts about as low or lower, wasn't calculated to the end or failed a check.", "The remaining notes are on the crystal's structure and ground state.", "The magnetic order is undecided, since the lowest states are too close to rank with confidence. DFT often gives a metal weak moments that the real one lacks, so this one's may not be real."]}, "run_times": {"this_property": ["The learned potential PET-OMat, first guess at the structure, which DFT may not use (8 atoms): 9 s on 4 vCPUs (Intel Xeon).", "The learned potential PET-OMat, screening and relaxations of candidate slabs, 3 runs (at most 96 atoms): from 58 s (1 face) to 89 s (8 faces) on 16 vCPUs, summing to 3.6 min.", "r²SCAN relaxation in a fixed cell, 5 runs (spin-polarised, cell with vacuum): from 9.1 min (24 atoms, 64 k-points, 5 steps) to 38 min (48 atoms, 36 k-points, 5 steps) on 16 vCPUs (AMD EPYC), summing to 92 min.", "r²SCAN single point, 7 runs (spin-polarised): from 2.2 min (16 atoms, 1,134 k-points) to 19 min (48 atoms, 81 k-points, cell with vacuum) on 16 vCPUs, summing to 56 min.", "r²SCAN single point, 6 runs (8 atoms, spin-polarised): from 1.9 min (2,016 k-points) to 25 min (2,160 k-points) on 4 vCPUs, summing to 76 min.", "r²SCAN relaxation in a fixed cell, with its SCF unconverged, 4 runs (64 atoms, 24 k-points, spin-polarised, cell with vacuum): from 83 min to 3.3 h (1 step) on 16 vCPUs, summing to 9.7 h.", "r²SCAN relaxation in a fixed cell, out of memory, 2 runs (64 atoms, 24 k-points, spin-polarised, cell with vacuum): 4 to 5 s each on 32 vCPUs (AMD EPYC).", "Together these used 200 vCPU-hours.", "These runs were for 7 cuts of its faces together."]}}